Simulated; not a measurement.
{"formula": "ZnScGaO4", "space_group": "R3m", "property": "lattice thermal conductivity", "of": {"temperature_K": 600}, "method": {"name": "the phonons' Boltzmann equation with three-phonon, four-phonon and isotope scattering, and wave-like tunnelling between branches, on forces from r²SCAN", "program": "The DFT code, phono3py 4.13 and FourPhonon 1.3, with our own scripts for the force constants", "known_error": "In our test of r²SCAN near 300 K on 7 crystals with such strongly damped phonons, it was typically a factor of 1.4 from the measured value, and mostly too low."}, "notes": ["The crystal is taken as perfectly ordered, and any mixing of its elements on one kind of site, as in a solid solution, would usually lower the conductivity, and greatly if their masses differ widely.", "The conductivity is a mean over directions, for the perfect lattice as it is at 0 K, whether or not that survives to this temperature.", "The force constants were fitted to the forces in 178 randomly displaced supercells, with Born charges found by perturbation theory with r²SCAN.", "The strongest bonds set the cubic forces' share, which says little of a loosely held atom.", "The carriers' medians are weighted by the heat that each mode carries, and that of the free path needn't be the product of the other two. These medians follow whichever modes still carry the heat, so more scattering can raise them.", "Branches are counted from the lowest at each wavevector.", "The phonons' mesh has 1,521 wavevectors, and a listed mode's share of the heat is that of all its equivalent wavevectors together. The modes nearest Γ also stand for the longer waves that the mesh misses, so their shares, and those of the lowest frequencies, depend on the mesh.", "Tunnelling between branches is in the conductivity, and is left out of the shares of the heat and of the medians.", "Wavevectors q are in the reciprocal axes of the conventional cell.", "The remaining notes are on the crystal's structure and ground state.", "The gap in r²SCAN is typically 20 to 30% too narrow, by our tests."], "caution": "Some of these results are doubtful; see the notes after them.", "structure": {"cell": {"a": 3.271, "c": 25.517}, "sites": [["Zn", "3a", 0, 0, 0], ["Sc", "3a", 0, 0, 0.2169], ["Ga", "3a", 0, 0, 0.4347], ["O", "3a", 0, 0, 0.102], ["O", "3a", 0, 0, 0.3575], ["O", "3a", 0, 0, 0.5113], ["O", "3a", 0, 0, 0.9234]], "relaxed_in": "r²SCAN", "starting_structure": "a calculated one, made by putting other elements into a structure from the Materials Project or the Crystallography Open Database and relaxing it with the learned potential PET-OMat"}, "values": {"conductivity_W_per_m_K": 6.6, "conductivity_by_axis_W_per_m_K": {"a": 7.6, "b": 7.6, "c": 4.6}, "isotopically_pure_conductivity_W_per_m_K": 6.6, "conductivity_in_100_nm_grains_W_per_m_K": 4.6, "conductivity_by_axis_within_one_100_nm_grain_W_per_m_K": {"a": 5.6, "b": 5.6, "c": 2.6}, "frequency_below_which_heat_is_carried_in_100_nm_grains_cm-1": {"50%": 107, "90%": 258}, "percent_of_heat_by_the_lowest_three_branches_in_100_nm_grains": 60, "lattice_thermal_diffusivity_mm2_per_s": 1.9, "isochoric_heat_capacity_MJ_per_m3_K": 3.42, "heat_carriers": {"median_free_path_nm": 27, "median_speed_km_per_s": 3.4, "median_lifetime_ps": 7.6, "percent_of_heat_capacity_that_carries_half_the_heat": 0.66}, "frequency_below_which_heat_is_carried_cm-1": {"50%": 73, "90%": 219}, "percent_of_heat_by_frequency_cm-1": {"0 to 50": 31, "50 to 100": 31, "100 to 150": 15, "150 to 200": 11, "200 to 250": 5, "250 to 300": 3, "over 300": 4}, "percent_of_heat_by_branch": {"1": 28, "2": 27, "3": 18, "4": 5, "5": 7, "6": 4, "7 to 21": 12}, "modes_that_carry_the_most_heat": [{"branch": 1, "at": "q = (1/13, 0, 0)", "equivalent_wavevectors": 6, "frequency_cm-1": 32, "speed_km_per_s": 3.8, "lifetime_ps": 48, "percent_of_heat": 5.1}, {"branch": 3, "at": "q = (1/13, 0, 0)", "equivalent_wavevectors": 6, "frequency_cm-1": 66, "speed_km_per_s": 6.7, "lifetime_ps": 13, "percent_of_heat": 4.3}, {"branch": 2, "at": "q = (1/13, 0, 0)", "equivalent_wavevectors": 6, "frequency_cm-1": 32, "speed_km_per_s": 3.4, "lifetime_ps": 45, "percent_of_heat": 3.9}, {"branch": 2, "at": "q = (1/13, 0, 1/3)", "equivalent_wavevectors": 6, "frequency_cm-1": 37, "speed_km_per_s": 3.5, "lifetime_ps": 45, "percent_of_heat": 3.4}, {"branch": 3, "at": "q = (0, 1/13, 1/3)", "equivalent_wavevectors": 6, "frequency_cm-1": 73, "speed_km_per_s": 6.7, "lifetime_ps": 12, "percent_of_heat": 3.2}, {"branch": 2, "at": "q = (0, 0, 1/3)", "equivalent_wavevectors": 2, "frequency_cm-1": 15, "speed_km_per_s": 3.5, "lifetime_ps": 220, "percent_of_heat": 2.6}, {"branch": 1, "at": "q = (0, 0, 1/3)", "equivalent_wavevectors": 2, "frequency_cm-1": 15, "speed_km_per_s": 3.5, "lifetime_ps": 220, "percent_of_heat": 2.6}, {"branch": 3, "at": "q = (1/13, 0, 1/3)", "equivalent_wavevectors": 6, "frequency_cm-1": 71, "speed_km_per_s": 6.6, "lifetime_ps": 9.3, "percent_of_heat": 2.5}], "heat_capacity_weighted_anharmonic_linewidth_percent_of_frequency": 4.5, "cubic_forces_at_classical_thermal_displacements_percent_of_harmonic": 23, "four_phonon_percent_of_heat_carrying_phonons_scattering": 14, "tunnelling_percent_of_conductivity": 8}, "ground_state": {"method": "r²SCAN", "program": "dft", "energy_above_hull_meV_per_atom": 36, "magnetic_order": "none"}, "notes_on_the_results": {"notes": ["The conductivity would be 16% higher without four-phonon scattering, and unchanged in the relaxation-time approximation.", "Our own correction for the longest sound waves, which phono3py's mesh samples poorly, gives 11% of the conductivity.", "The grains' walls are taken to scatter every phonon. The conductivity in grains includes 0.51 W/(m K) of tunnelling, which was calculated again with the walls' scattering added to the modes' widths. The values by axis within one grain include tunnelling.", "Tunnelling isn't calculated again for the mean values without four-phonon scattering and with one isotope of each element, but is held at 0.51 W/(m K).", "By the fitted force constants, the lowest optical mode at Γ is 106 cm⁻¹, moving the atoms mostly perpendicular to c, with 45% of its kinetic energy on Zn, 35% on Sc and 19% on O; and the lowest mode of the waves that double the cell, at q = (0, 0, 3/2), is 52 cm⁻¹, moving the atoms mostly perpendicular to c, with 35% of its kinetic energy on Ga, 28% on Zn, 23% on O and 14% on Sc. A mode can be low because its atoms are heavy, so these shares needn't show which atom is held most loosely.", "At 600 K its phonons are strongly damped. Heat then also shifts their frequencies, which is left out, and can change the value by a third or more.", "A separate calculation of its harmonic spectrum, by frozen waves, found no imaginary mode at its own wavevectors."]}, "run_times": {"this_property": ["Drawing of randomly displaced supercells: 2 s on 4 vCPUs (Intel Xeon).", "r²SCAN single point, 182 runs: from 4 s (21 atoms, 16 k-points) to 32 s (35 atoms, 12 k-points) on 4 vCPUs, summing to 38 min.", "r²SCAN DFPT permittivity and Born charges with their ground state (7 atoms, 256 k-points, further k-points of its own for the field's response): 21 s on 4 vCPUs (Intel Xeon).", "phono3py and FourPhonon, phonon Boltzmann transport with three-phonon scattering and randomly sampled four-phonon processes, after a fit of force constants to given forces (7 atoms, 1,521 three-phonon q-points): 3.5 min on 16 vCPUs (AMD EPYC).", "Together these used 3.5 vCPU-hours."]}}